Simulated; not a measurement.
{"formula": "AlZrSbO6", "space_group": "P4_2nm", "property": "electronic permittivity and Born charges", "method": {"name": "HSE06 perturbation theory, with the ions held, on the structure from r²SCAN", "program": "dft", "known_error": "In our tests of HSE06 on 19 crystals without moments, the electronic permittivity was typically 2% from the measured one, and at worst 35% too low."}, "notes": ["The indices and the reflectance, at normal incidence, hold well below the gap and above the vibrations, and the polarisability is by Clausius and Mossotti's relation. A single permittivity is a mean over directions, and the single index and the reflectance follow from the mean electronic permittivity. The principal indices are listed lowest first, and the birefringence is their spread.", "Tensors have x along a and y in the plane of a and b, and a Born tensor is that of the atom at its site's listed position, with a row for each direction of the field. An element's sites are numbered in the structure's order.", "The structure's stability wasn't tested in HSE06.", "The values leave out spin–orbit coupling.", "The remaining notes are on the crystal's structure and ground state.", "The gap in r²SCAN is typically 20 to 30% too narrow, by our tests."], "values": {"electronic_permittivity": 3.86, "refractive_index": 1.96, "principal_refractive_indices": [1.928, 1.928, 2.035], "birefringence": 0.108, "reflectance_below_the_gap": 0.106, "electronic_polarisability_Å3_per_formula_unit": 11.6, "electronic_permittivity_tensor": [[3.72, 0, 0], [0, 3.72, 0], [0, 0, 4.14]], "born_charges_e": [{"site": "Al", "mean": 3.35, "tensor": [[3.27, -0.38, 0], [-0.38, 3.27, 0], [0, 0, 3.51]]}, {"site": "Zr", "mean": 5.45, "tensor": [[5.15, -0.44, 0], [-0.44, 5.15, 0], [0, 0, 6.03]]}, {"site": "Sb", "mean": 4.95, "tensor": [[4.86, -0.5, 0], [-0.5, 4.86, 0], [0, 0, 5.11]]}, {"site": "O1", "mean": -2.31, "tensor": [[-2.41, -1.0, -0.18], [-1.0, -2.41, -0.18], [-0.11, -0.11, -2.1]]}, {"site": "O2", "mean": -2.33, "tensor": [[-2.27, -0.92, 0.29], [-0.92, -2.27, 0.29], [0.4, 0.4, -2.44]]}, {"site": "O3", "mean": -2.24, "tensor": [[-1.96, -0.63, -0.17], [-0.63, -1.96, -0.17], [-0.18, -0.18, -2.79]]}]}, "structure": {"cell": {"a": 4.658, "c": 9.209}, "sites": [["Al", "2a", 0, 0, 0], ["Zr", "2a", 0, 0, 0.3315], ["Sb", "2a", 0, 0, 0.6663], ["O", "4c", 0.1839, 0.1839, 0.8373], ["O", "4c", 0.1973, 0.1973, 0.1557], ["O", "4c", 0.2049, 0.2049, 0.5073]], "relaxed_in": "r²SCAN", "starting_structure": "a calculated one from the Alexandria database"}, "ground_state": {"method": "r²SCAN", "program": "dft", "energy_above_hull_meV_per_atom": 60, "magnetic_order": "none"}, "run_times": {"this_property": ["HSE06 single point (18 atoms, 16 k-points): 16 s on 16 vCPUs (Intel Xeon).", "HSE06 DFPT permittivity and Born charges with their ground state (18 atoms, 16 k-points, further k-points of its own for the field's response): 96 s on 16 vCPUs (Intel Xeon).", "Together these used 30 vCPU-minutes."]}}